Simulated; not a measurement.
{"formula": "Sr2NiHfO6", "space_group": "Fm-3m", "property": "refractive index and optical absorption", "method": {"name": "r²SCAN+U by independent particles, moved to HSE06's gap, without excitons, local fields, phonons or spin–orbit coupling", "program": "dft"}, "notes": ["The onsets share the error of HSE06's gap. In our tests on eight compounds of Cr, Fe, Co or Ni without moments, HSE06's gap was always wider than the measured one, by 0.5 to 2.3 eV, about as much as it lay above plain r²SCAN's.", "The remaining notes are on the crystal's structure and ground state.", "In a compound of low-spin Fe, Co or Ni without moments, the gap in r²SCAN+U can be too wide as well as too narrow."], "caution": "Some of these results are doubtful; see the notes after them.", "values": {"refractive_index_at_long_wavelengths": 2.43, "electronic_permittivity": 5.92, "refractive_index_at_589_nm": 2.71, "abbe_number": null, "onset_of_direct_absorption_at_1_per_μm_eV": 2.74, "onset_above_band_gap_eV": 0.44, "onset_of_direct_absorption_at_10_per_μm_eV": 2.8, "direct_absorption_at_589_nm_per_μm": 0, "efficiency_of_an_ideal_solar_cell_0.5_μm_thick_by_direct_absorption_percent": 7.2}, "structure": {"cell": {"a": 7.821}, "sites": [["Sr", "8c", 0.25, 0.25, 0.25], ["Ni", "4a", 0, 0, 0], ["Hf", "4b", 0.5, 0.5, 0.5], ["O", "24e", 0.2388, 0, 0]], "relaxed_in": "r²SCAN+U (U = 2.4 eV on Ni)", "starting_structure": "a calculated one from the Alexandria database"}, "ground_state": {"method": "r²SCAN+U", "program": "dft", "energy_above_hull_meV_per_atom": 64, "magnetic_order": "none"}, "notes_on_the_results": {"notes": ["The shift to HSE06's gap, of 1.19 eV, is probably set by d or f levels. It would then be false for the other transitions, and this spectrum far from the real one.", "Every transition is moved up by 1.19 eV, which makes the least direct gap 2.31 eV, as in HSE06. That is also its band gap.", "The transition across r²SCAN+U's least direct gap, at Γ, is forbidden or nearly so: its Kane energy 2|p|²/m is under 0.01 eV. The first transition at that point whose mean Kane energy is 1 eV or more lies 0.46 eV higher.", "Direct absorption that is under 1 per μm, but can still matter in a thick piece, begins at the least direct gap of 2.31 eV.", "Up to 9 eV, the mean ε₂, smoothed by 0.1 eV, has peaks of 10 at 3.3 eV, 5.2 at 4.9 eV, 5.0 at 5.8 eV and 6.1 at 8.3 eV.", "The index rises by 0.3849 from 656 to 486 nm, for an Abbe number of 4.4, which doesn't count, since the crystal absorbs at or near those wavelengths.", "Sunlight (AM1.5G) offers 8.8 mA/cm² above the band gap of 2.31 eV, of which a film 500 nm thick on a mirror, with no reflection at its front, absorbs 4.0. With only the radiative loss of a perfect absorber with that gap, a film's efficiency would be 7.2%. That is as uncertain as the absorption near the edge.", "The shift exceeds the gap that it corrects, so the strength of the absorption near the edge is uncertain.", "If this gap lies between the filled and the empty d levels of Ni, HSE06 may overstate it, since in pyrite it sets such levels over 1 eV farther apart than GW does (Zhang and Jiang, 2021, Front. Chem. 9, 747972). The onsets would then be too high, and the index too low."], "on_the_method": {"known_error": "In our test on pyrite, in which so large a shift was set by d levels, this method put the edge of absorption over 1 eV too high."}}, "run_times": {"this_property": ["HSE06 single point with band energies (10 atoms, 5×5×5 k-mesh, bands at 2 k-points): 9 s on 16 vCPUs (AMD EPYC).", "r²SCAN+U single point with independent-particle optics (10 atoms, 7×7×7 k-mesh, 98 bands, k·p interpolation between the k-points): 42 s on 4 vCPUs (Intel Xeon).", "r²SCAN+U single point with independent-particle optics (10 atoms, 7×7×7 k-mesh, 1 k-point for the optics, 34 empty bands): 16 s on 4 vCPUs (Intel Xeon).", "Together these used 6.3 vCPU-minutes."]}}